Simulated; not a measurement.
{"formula": "Hf5ZrIn6", "space_group": "Immm", "property": "relaxed structure and formation energy", "method": {"name": "r²SCAN", "program": "dft", "known_error": "On alloys and other crystals with few anions or none in our tests, it missed measured formation enthalpies by 0.05 eV per atom and volumes by 1.5% on average. Its competing phases and elements may have used any of our builds. Put on one zero, their energies agreed within 0.13 meV per atom in nine of ten, but about one magnetic run in fifty ended in another state."}, "notes": ["A learned potential took the relaxation's first steps, and DFT finished it. No distortion of lower symmetry was looked for, except any that an order of spins or orbitals brings, so the crystal may be unstable against one.", "The values with spin–orbit coupling rest on a further run, with no atom moved. All the others leave it out.", "The hull is built from a list of measured and predicted phases of these elements, in the same method. Most of those were relaxed by a learned potential and then loosely by DFT, which in a few left the potential's cell as it was.", "In our tests the cohesive energies of 22 transition metals missed by 0.4 eV per atom on average, and a compound carries its elements' errors in proportion.", "The states at the Fermi level are averaged over about 0.1 eV.", "A label such as Hf1 counts that element's sites, in the structure's order.", "The formation energy is relative to hcp Hf, ω-Zr (lower in r²SCAN than its usual form) and tetragonal In."], "structure": {"cell": {"a": 4.393, "b": 8.88, "c": 13.189}, "sites": [["Hf", "2a", 0, 0, 0], ["Hf", "4i", 0, 0, 0.332], ["Hf", "4j", 0.5, 0, 0.1666], ["Zr", "2d", 0.5, 0, 0.5], ["In", "4h", 0, 0.2504, 0.5], ["In", "8l", 0, 0.2498, 0.1669]], "relaxed_in": "r²SCAN", "before_relaxation": {"source": "a calculated one from the Alexandria database", "space_group": "Immm", "cell": {"a": 4.426, "b": 8.901, "c": 13.248}, "sites": [["Hf", "2a", 0, 0, 0], ["Hf", "4i", 0, 0, 0.332], ["Hf", "4j", 0.5, 0, 0.1666], ["Zr", "2d", 0.5, 0, 0.5], ["In", "4h", 0, 0.2504, 0.5], ["In", "8l", 0, 0.2498, 0.1669]]}}, "values": {"formation_energy_eV_per_atom": -0.288, "energy_above_hull_meV_per_atom": 0, "cohesive_energy_eV_per_atom": 4.61, "band_gap_eV": 0.0, "states_at_fermi_level_per_eV_per_atom": 0.58, "unenhanced_sommerfeld_coefficient_mJ_per_K2_per_mol_of_atoms": 1.38, "density_g_per_cm3": 10.8, "volume_Å3_per_atom": 21.44, "magnetic_order": "none", "formation_energy_with_spin_orbit_eV_per_atom": -0.29, "band_gap_with_spin_orbit_eV": 0.0, "states_at_fermi_level_with_spin_orbit_per_eV_per_atom": 0.59, "dimensions_of_bonding": 3, "is_polar": false, "nearest_neighbours_Å": {"Hf–Hf": 3.1, "In–In": 3.1, "Hf–Zr": 3.12}, "neighbours": {"Hf1": "4 Hf at 3.11 Å and 8 In (4 at 3.12 and 4 at 3.13 Å) [cuboctahedron]", "Hf2": "2 Hf at 3.10 Å, 8 In (2 at 3.11, 4 at 3.12 and 2 at 3.14 Å) and 2 Zr at 3.12 Å [cuboctahedron]", "Hf3": "4 Hf (2 at 3.10 and 2 at 3.11 Å) and 8 In at 3.12 Å [cuboctahedron]", "Zr": "4 Hf at 3.12 Å and 8 In at 3.13 Å [cuboctahedron]", "In1": "4 In at 3.11 Å, 6 Hf (4 at 3.12 and 2 at 3.14 Å) and 2 Zr at 3.13 Å [cuboctahedron]", "In2": "4 In (2 at 3.10 and 2 at 3.11 Å), 7 Hf (1 at 3.11, 5 at 3.12 and 1 at 3.13 Å) and 1 Zr at 3.13 Å [cuboctahedron]"}, "lowest_mixture_of_other_formulas": [{"formula": "HfIn", "space_group": "P4/mmm", "share_of_atoms": 0.833, "formation_energy_eV_per_atom": -0.257, "structure_is_by_analogy": true}, {"formula": "ZrIn", "space_group": "P4/mmm", "share_of_atoms": 0.167, "formation_energy_eV_per_atom": -0.434, "structure_is_from": "the Materials Project"}], "energy_above_that_mixture_meV_per_atom": -1}, "notes_on_the_results": {"notes": ["Another structure of this formula, one from Alexandria in space group Cmmm, is level with the crystal, and has nearly the same volume.", "No lower state came from starting with parallel or opposed spins."]}, "run_times": {"relaxation_and_ground_state": ["The learned potential PET-MAD, first guess at the structure, which DFT may not use (12 atoms): 13 s on 4 vCPUs (AMD EPYC).", "r²SCAN single point, 10 runs (12 atoms): from 16 s (135 k-points, light settings) to 54 s (135 k-points, spin-polarised, light settings) on 4 vCPUs (Intel Xeon), summing to 5.8 min.", "r²SCAN single point, 2 runs: 15 s (12 atoms, 400 k-points) and 15 s (24 atoms, 72 k-points, spin-polarised, light settings) on 16 vCPUs.", "r²SCAN relaxation, 2 runs (12 atoms, 4 steps): 11 s (144 k-points) and 30 s (400 k-points) on 16 vCPUs.", "r²SCAN single point with band energies (12 atoms, 189 k-points, bands at 161 k-points): 11 s on 16 vCPUs (AMD EPYC).", "r²SCAN single point with density of states (12 atoms, 128 k-points, 1,024-point k-mesh for the density of states): 26 s on 16 vCPUs (AMD EPYC).", "r²SCAN+SOC single point with density of states (12 atoms, 128 k-points, 1,024-point k-mesh for the density of states): 88 s on 16 vCPUs (Intel Xeon).", "Together these used 76 vCPU-minutes."]}}